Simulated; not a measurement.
{"formula": "Sr2MgSnS5", "space_group": "Cmc2_1", "property": "orbital make-up of the electronic states", "method": {"name": "r²SCAN, with Löwdin's projections of the states", "program": "our DFT code", "known_error": "In our tests on 61 crystals, our DFT code and VASP agreed within 0.05 eV on a centre and 1 point on a share nine times in ten, but another choice of orbitals often changes a share by 10 to 60% of itself, and typically moves a centre by 0.1 eV, or by 0.3 for an early metal's d and 0.7 for a metal's p."}, "notes": ["Our DFT code projects the states on free atoms' orbitals, made orthogonal by Löwdin's method, and our own script averages over energy, so counts and shares are approximate.", "A shell's centre is the mean energy of the middle 80% of its filled states, over all its element's atoms, and its marks are the means around their 10% and 90% points. Its count includes its share of the bonds, so a formally empty shell has one too.", "Energies are from the valence-band top, and states are counted down to −17 eV. A shell may have gaps between its marks, so its centre is a mean and needn't be a level. Weight in a distant band can pull a mark far out, and the centre too.", "The shares of the highest filled and the lowest empty state are means over any states that are degenerate with them. Those within 0.3 eV can differ, since a flatter band nearby can outweigh that state.", "The rest of the states lies in shells that aren't named, such as most elements' outer s, or in no orbital, as between the atoms. Most metals' empty p shells aren't projected on, so their neighbours' counts and shares take in part of that weight.", "The empty d shell of Sr is projected on for the shares, and not for the counts.", "The d shell of Sr is wide enough to take in part of the neighbours' states, so its weight in the filled states can be too high.", "These states are calculated without spin–orbit coupling, which would split Sn 5p."], "values": {"filled_shells": {"Sn 5s": {"electrons_per_atom": 1.2, "centre_eV": -8.66, "lower_mark_eV": -13.8, "upper_mark_eV": -5.8}, "Sn 5p": {"electrons_per_atom": 2.0, "centre_eV": null, "lower_mark_eV": null, "upper_mark_eV": -2.5}, "S 3p": {"electrons_per_atom": 5.1, "centre_eV": -1.81, "lower_mark_eV": -4.2, "upper_mark_eV": -0.5}}, "shares_within_0.3_eV_of_the_valence_band_top_percent": {"S 3p": 91, "Sr 4d": 6, "the rest": 2}, "shares_within_0.3_eV_of_the_conduction_band_bottom_percent": {"S 3p": 36, "Sn 5s": 32, "Sn 5p": 13, "Sr 4d": 3, "the rest": 15}, "shares_of_the_highest_filled_state_percent": {"S 3p": 94, "Sr 4d": 5, "the rest": 1}, "shares_of_the_lowest_empty_state_percent": {"Sn 5s": 33, "S 3p": 33, "Sn 5p": 13, "Sr 4d": 3, "the rest": 18}}, "structure": {"cell": {"a": 3.914, "b": 18.247, "c": 12.132}, "sites": [["Sr", "4a", 0, 0.1267, 0], ["Sr", "4a", 0, 0.133, 0.3655], ["Mg", "4a", 0, 0.2244, 0.6457], ["Sn", "4a", 0, 0.4398, 0.2332], ["S", "4a", 0, 0.0389, 0.6158], ["S", "4a", 0, 0.2922, 0.0144], ["S", "4a", 0, 0.3167, 0.3003], ["S", "4a", 0, 0.3561, 0.6786], ["S", "4a", 0, 0.4993, 0.9044]], "relaxed_in": "r²SCAN", "starting_structure": "a calculated one from the Alexandria database"}, "ground_state": {"method": "r²SCAN", "program": "our DFT code", "energy_above_hull_meV_per_atom": 67, "magnetic_order": "none"}, "notes_on_the_results": {"notes": ["Part of Sn 5p lies far down, among the s bands, which pull its lower mark down to −12.8 eV, and can pull its centre too, which comes out at −6.09 eV, so neither is given as a value.", "The remaining notes are on the crystal's structure and ground state.", "At its size, the gap in r²SCAN is typically 20 to 40% too narrow, by our tests, and can be under half the real one."]}, "run_times": {"this_property": ["Our DFT code, r²SCAN single point with density of states, 2 runs (18 atoms, 192 k-points, 1,125-point k-mesh for the density of states): 2.2 to 2.6 min each on 16 vCPUs (AMD EPYC).", "Of these, the runs added for the analysis of the shells (methods run: r²SCAN) used 42 vCPU-minutes.", "Of these, the runs added for the analysis of the band edges (methods run: r²SCAN) used 35 vCPU-minutes.", "A calculation may also rest on runs that weren't added for it."]}}